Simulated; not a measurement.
{"formula": "Tb7NiI12", "space_group": "R-3", "property": "electric field gradients and quadrupole couplings", "method": {"name": "r²SCAN+rVV10", "program": "our DFT code", "known_error": "In our tests on 74 crystals, none a known magnet or with a U, 83 quadrupole couplings lay typically 10% from the measured ones, but small ones can be far off, and in four salts with nearly degenerate d orbitals Fe's Mössbauer splittings were mostly 1.6 to 3 times too large."}, "notes": ["The gradients are for atoms at rest. Vzz is the tensor's principal value of largest size. A coupling is the size of eQVzz/h, for the isotope's tabulated quadrupole moment Q (Stone, IAEA, INDC(NDS)-0833, 2021). A site's number counts its element's sites in the structure's order.", "Spin–orbit coupling is left out, which can move the gradients at and beside I. In our tests it moved some heavy elements' by next to nothing, and Bi's in Bi₂Se₃ by over half.", "The gradient at Ni is less sure than the known error says. In our repeats of gradients over 0.3 × 10²¹ V/m² that passed our other checks, our DFT code's and VASP's sizes differed by over a quarter at 17 of 48 sites of Ni and 12 of 44 of Ir, against 4% of all others.", "The gradients are those of the magnetic state, whose order, uneven filling of the orbitals or slight distortion can give a site a gradient or an asymmetry that the structure's symmetry forbids. Where it makes a site's atoms differ, the largest is given. An NQR line leaves out the hyperfine field of that order, which would split it.", "Any hyperfine field from the 4f moments of Tb is left out.", "The remaining notes are on the crystal's structure and ground state.", "Tb is calculated as trivalent, with its 4f electrons held in the core, so their moment and levels are left out. Its PAW file is pslibrary's, regenerated with an added f projector that was set by agreement with VASP.", "The ground state leaves out spin–orbit coupling, which may narrow or close its gap.", "r²SCAN+rVV10 can choose the wrong magnetic order, or give one to a crystal that really has none."], "caution": "Some of these results are doubtful; see the notes after them.", "structure": {"cell": {"a": 15.399, "c": 10.468}, "sites": [["Tb", "3a", 0, 0, 0], ["Tb", "18f", 0.0435, 0.1563, 0.3552], ["Ni", "3b", 0, 0, 0.5], ["I", "18f", 0.0181, 0.5864, 0.1618], ["I", "18f", 0.0525, 0.1869, 0.8409]], "relaxed_in": "r²SCAN+rVV10", "starting_structure": "a calculated one from the Materials Project"}, "values": {"sites": {"Tb1": {"Vzz_1e21_V_per_m2": null}, "Tb2": {"Vzz_1e21_V_per_m2": null}, "Ni": {"Vzz_1e21_V_per_m2": -0.87, "asymmetry": 0.06, "isotope": "61Ni", "quadrupole_coupling_size_MHz": 3.42, "highest_NQR_line_MHz": 1.71}, "I1": {"Vzz_1e21_V_per_m2": 17.1, "asymmetry": 0.96, "Vzz_axis": "towards a neighbouring Tb", "isotope": "127I", "quadrupole_coupling_size_MHz": 285, "highest_NQR_line_MHz": 75.7}, "I2": {"Vzz_1e21_V_per_m2": -4.43, "asymmetry": 0.92, "Vzz_axis": "at right angles to c", "isotope": "127I", "quadrupole_coupling_size_MHz": 73.7, "highest_NQR_line_MHz": 19.7}}}, "ground_state": {"method": "r²SCAN+rVV10", "program": "our DFT code", "energy_above_hull_meV_per_atom": 0, "magnetic_order_without_4f_moments": "antiferromagnetic", "kind_of_order_is_decided_in_this_method": false}, "notes_on_the_results": {"notes": ["In 10²¹ V/m², Vzz comes out as −2.09 (asymmetry 0.06) at Tb1 and −10.9 (asymmetry 0.41) at Tb2. That isn't given as a value, since the 4f electrons are frozen as a round shell, which leaves out their own gradient.", "By Löwdin's projections, I1's p orbital along the axis of Vzz holds 1.70 electrons, and the two across it 1.83 each on average; I2's p orbital along the axis of Vzz holds 1.78 electrons, and the two across it 1.74 each on average. These counts move charge from anions to cations, so they compare only between sites with like neighbours, and to about 0.03 electron. In our tests an imbalance of under 0.2 electron followed the gradient poorly.", "Where the asymmetry is near 1, Vzz's sign and axis say little.", "The remaining notes are on the crystal's structure and ground state.", "The magnetic order is undecided, since the lowest states are too close to rank with confidence. The spins lie 9.6 Å or more apart and hardly couple, so they would be paramagnetic at all but the lowest temperatures.", "In r²SCAN+rVV10, a gap as narrow as this crystal's is often half the real one, or less."]}, "run_times": {"this_property": ["Our DFT code, r²SCAN+rVV10 single point with electric field gradients (40 atoms, 80 k-points, spin-polarised): 5.3 min on 32 vCPUs (AMD EPYC).", "Our DFT code, r²SCAN+rVV10 single point with electric field gradients (40 atoms, 48 k-points, spin-polarised): 7.9 min on 16 vCPUs (AMD EPYC).", "Our DFT code, r²SCAN+rVV10 single point (40 atoms, 80 k-points, spin-polarised): 7.8 min on 32 vCPUs (AMD EPYC).", "Together these used 9.1 vCPU-hours."]}}